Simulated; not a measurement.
{"property": "capture of carriers at a defect's level", "host": "α-Al₂O₃", "formula": "Al2O3", "space_group": "R-3c", "defect": "Zn on a site of Al next to an interstitial Cu", "symbol": "Zn_Al–Cu_i", "level": "(-1/-2)", "method": "Every value is calculated by DFT, and not measured, in our plane-wave PAW DFT code. Each is under its method's name: the screened hybrid HSE06; DD-r²SCAN, which is r²SCAN with a share of 1/ε∞ = 0.322 of unscreened exact exchange; the middle-range hybrid HISS; or plain r²SCAN, whose gap is too narrow. The cell has 190 sites, on r²SCAN's lattice, with one mean-value k-point and smooth cutoffs centred on 510 eV (HSE06 and HISS) and 540 eV (DD-r²SCAN and r²SCAN). Each charge's start came from a search of many sites, shapes and spins in r²SCAN and HSE06, on an earlier build. HSE06 relaxed those starts. To find two states that a downhill path joins, one charge's structure is then given the other charge and relaxed. Each method relaxed both states at those spins, and followed each along the line through the minima, with closed shells kept unpolarised. Lower electronic states were searched for at both minima's structures, and not at the other points. The points take a looser SCF tolerance than the default, which moved a test's energy by under 0.2 meV. Where the carrier leaves its orbital on the defect, the difference of the two curves is extended as a straight line. Levels have Kumagai and Oba's correction (Phys. Rev. B 89, 195205), and count from that method's own band edges. The ions beyond the cell are added, as a second vibration that a point charge displaces, to the relaxation energies, Huang–Rhys factors, light, barriers and cross-sections. Cross-sections follow Alkauskas, Yan and Van de Walle (Phys. Rev. B 90, 075202), on each method's anharmonic curves. All take HSE06's electron–phonon coupling with the bands within 26 meV of the edge, uncorrected for the cell's charge, and a point charge's Sommerfeld factor at HSE06's harmonic mean mass. That analysis is by our own code. There is no spin–orbit coupling, dispersion term, vibrational entropy or narrowing of the gap by vibrations.", "lab_check": {"result": "This kind missed most of the marks that were set before it was compared with measurements. Only its levels passed. The figures are HSE06's, mostly for Si, Ge and GaN, and no gate oxide or silicon nitride was checked.", "levels": "Passed in HSE06 and DD-r²SCAN, and missed in the other two. 55 of 57 were found, and missed by 0.13 eV on average (10% of the gap), and by up to 0.67. DD-r²SCAN's missed by 0.13, HISS's by 0.18 and r²SCAN's by 0.28. Differences within a host missed by 0.14 eV, which is 90% of their mean size, though those over 0.2 eV had the right sign in 93% of pairs. The only three in oxides (Ga₂O₃ and ZnO) were all about 0.4 eV too shallow (34 to 71% of their depth). HSE06's gaps of GaN and AlN are 8% too narrow, and the other hybrids' 5 to 16% too wide. Oxides' gaps may be further off.", "relaxation_energies": "Missed. 20 were too large by 0.17 eV on average (53% of the measured mean), as an offset and not a factor, and the other hybrids' were larger still. In GaN about 0.07 eV of that comes from how the measured ones are defined. Changes within a host were good to 28%, and those over 0.1 eV had the right sign in 96% of pairs. Ten phonon energies were 37% too low, largely as they leave out the ions beyond the cell.", "light": "Missed. All 16 energies were too low, by 0.45 eV on average (17%; DD-r²SCAN's missed by 12% and HISS's by 11%) and by up to 1.3 in ZnO, though changes over 0.2 eV within a host all had the right sign. Ten widths in GaN were within 11% on average, but their order was unreliable.", "cross_sections": "Missed badly. 30 of 44 got a value. The 16 that release under three times their relaxation energy were off by a median factor of 10, and by up to 10⁵. The other 14 were off by a median factor of about 6,000, and by up to 10¹⁰ or more, nearly all too low, as were all 7 at attractive centres.", "barriers": "Missed. The cross-sections' own had a value for only 11, which missed by 0.02 eV on average, or as much as their size. Of the 16 classical barriers on the curves, 8 were under 0.1 eV, and the rest were 0.12 to 2.3 eV. So a high barrier or a small cross-section here doesn't show that the real capture is slow."}, "known_error": "A random sample, of 69 levels of 25 defects, was repeated in HSE06 in a cell about twice as large, at one k-point. In gaps over 2 eV the levels moved by 0.3% of the gap on average, the relaxation energies by 1.5% of their mean and the barriers by 5% of theirs. In narrower gaps those were 1.3%, 7% and 27%, the last mostly in a few cases. Cross-sections typically moved under twofold, but at worst by over 10⁵ (in Ge). By the later, fuller set of those repeats, about one in nine distances between the minima, and one in seven Huang–Rhys factors, moved by 10% or more. Searching 26 crossings in all coordinates changed their barriers by about 20% of their mean, and lowered 5 by over 0.1 eV. In a small cell, VASP's HSE06 repeated 172 sums of the two relaxation energies to 0.3% of their mean in the wider gaps, and to 0.5% in the narrower. In one more it ended in another electronic state, and was 55% higher. A barrier that rests on an extended curve is rough. Searching 61 defects again, with three times the random moves, found a lower state at 7 of their 183 stable charges (4%).", "definitions": "Q is the mass-weighted distance along the straight line from the higher charge's minimum (x = 0) to the lower's (x = 1). A charge's relaxation energy is its energy at the other's structure above its own minimum. Its phonon energy is from the cell's curvature along Q about that minimum, and its Huang–Rhys factor counts the phonons in its relaxation. A barrier on the curves is the least classical energy at which the two states meet, with the carrier at its band's edge. Tunnelling or a crossing off the line can make a real activation energy far lower, and a repulsive centre's field adds to it. Marcus's is (released − λ)²/4λ, for the mean relaxation energy λ, where the two are within twofold. A capture is inverted if it releases more than the final charge's relaxation energy. Light's energies are vertical ones, between the level and that band's edge. They're given where they lie in the gap and both charges keep the carrier on the defect, and don't show that it glows. A width is at half height, for a Gaussian. It takes one vibration along the line for all those in the cell, and so is narrower than they would give wherever soft and stiff ones both take part. A cross-section is for direct capture by many phonons alone, into one final structure, and is the coefficient over √(3kT/m), with the density-of-states mass. It leaves out capture through excited or hydrogen-like states, other vibrations, Auger capture and light, so a real one can be far larger. The carrier is taken to be in its band, though many oxides trap holes by themselves. A host's atom between the sites, with an empty site beside it, has sometimes just swung aside by about 1 Å, with its bonds whole. A small v is a vacancy.", "notes_with_values_in_HSE06_unless_they_name_another_method": ["Some of these results are doubtful; see the notes after them."], "band_gap_eV": {"HSE06": 8.11, "DD-r²SCAN": 10.15, "HISS": 9.45, "r²SCAN": 7.15}, "level_above_valence_band_eV": {"HSE06": 7.39, "DD-r²SCAN": 8.68, "HISS": 8.22, "r²SCAN": 6.66}, "distance_between_the_minima_u½Å": {"HSE06": 1.89, "DD-r²SCAN": 1.72, "HISS": 1.92, "r²SCAN": 2.14}, "longest_move_of_an_atom_Å": {"HSE06": 0.19, "DD-r²SCAN": 0.16, "HISS": 0.19, "r²SCAN": 0.23}, "part_of_each_relaxation_energy_from_ions_beyond_the_cell_eV": 0.39, "states": [{"charge": -1, "net_spin_μB": 1, "structure_in_HSE06": "One Al lies between the sites, with 3 O at 1.72 Å. One Zn lies between the sites, with 6 O at 1.94 to 2.45 Å and 1 Al at 2.36 Å. One Cu lies 0.99 Å from a 6-fold site of Al, with 3 O at 1.90 Å and 1 Al at 2.42 Å. A 6-fold site of Al is empty, 1.22 Å from the Al, 1.14 Å from the Zn and 3.64 Å from the Cu.", "relaxation_energy_eV": {"HSE06": 1.53, "DD-r²SCAN": 1.63, "HISS": 1.67, "r²SCAN": 1.49}, "phonon_energy_meV": {"HSE06": 53, "DD-r²SCAN": 60, "HISS": 55, "r²SCAN": 46}, "Huang_Rhys_factor": {"HSE06": 25.0, "DD-r²SCAN": 24.0, "HISS": 27.0, "r²SCAN": 28.0}}, {"charge": -2, "net_spin_μB": 0, "structure_in_HSE06": "One Al lies between the sites, with 3 O at 1.75 Å and 1 Zn at 2.21 Å. One Zn lies between the sites, with 6 O at 2.09 to 2.42 Å and 1 Al at 2.21 Å. One Cu lies 0.91 Å from a 6-fold site of Al, with 3 O at 1.91 Å. A 6-fold site of Al is empty, 1.02 Å from the Al, 1.19 Å from the Zn and 3.56 Å from the Cu.", "relaxation_energy_eV": {"HSE06": 1.35, "DD-r²SCAN": 1.54, "HISS": 1.6, "r²SCAN": 1.22}, "phonon_energy_meV": {"HSE06": 51, "DD-r²SCAN": 59, "HISS": 54, "r²SCAN": 44}, "Huang_Rhys_factor": {"HSE06": 22.0, "DD-r²SCAN": 23.0, "HISS": 26.0, "r²SCAN": 22.0}}], "electron_capture": {"reaction": "Zn_Al–Cu_i(-1) + e⁻ → Zn_Al–Cu_i(-2)", "centre": "repulsive", "energy_released_eV": {"HSE06": 0.72, "DD-r²SCAN": 1.47, "HISS": 1.23, "r²SCAN": 0.49}, "barrier_on_the_curves_eV": {"HSE06": 0.09, "DD-r²SCAN": 0.0, "HISS": 0.02}, "Marcus's_barrier_eV": {"HSE06": 0.09, "DD-r²SCAN": 0.0, "HISS": 0.02, "r²SCAN": 0.14}, "absorbed_light_that_frees_the_carrier_eV": {"HSE06": 2.25, "DD-r²SCAN": 3.1, "HISS": 2.9, "r²SCAN": 1.98}, "direct_multiphonon_cross_section_at_300_K_cm²": {"HSE06": 9.5e-17, "DD-r²SCAN": 1.1e-15, "HISS": 6.7e-16, "r²SCAN": 2.1e-17}, "its_range_among_the_hybrids_in_decades": 1.1, "in_HSE06": {"coupling_eV_per_u½Å": 0.19, "coupling_taken_at": "Zn_Al–Cu_i(-2)", "Sommerfeld_factor_at_300_K": 0.011, "coefficient_at_300_K_cm³_per_s": 1.8e-09, "cross_section_cm²": {"150 K": 1.8e-17, "450 K": 2.4e-16}, "its_activation_energy_near_300_K_eV": 0.06}}, "hole_capture": {"reaction": "Zn_Al–Cu_i(-2) + h⁺ → Zn_Al–Cu_i(-1)", "centre": "attractive", "energy_released_eV": {"HSE06": 7.39, "DD-r²SCAN": 8.68, "HISS": 8.22, "r²SCAN": 6.66}, "barrier_rests_on_an_extended_curve_in": "HSE06 and r²SCAN", "barrier_on_the_curves_eV": {"HSE06": "over 2.5", "DD-r²SCAN": "over 2.5", "HISS": "over 2.5", "r²SCAN": "over 2.5"}, "Marcus's_barrier_eV": {"HSE06": "over 2.5", "DD-r²SCAN": "over 2.5", "HISS": "over 2.5", "r²SCAN": "over 2.5"}, "emitted_light_eV": {"HSE06": 5.86, "DD-r²SCAN": 7.04, "HISS": 6.55, "r²SCAN": 5.17}, "its_width_at_0_K_eV": {"HSE06": 0.74, "DD-r²SCAN": 0.79, "HISS": 0.78, "r²SCAN": 0.71}, "doubts_on_the_cross_section": "In HSE06 the capture releases over three times its relaxation energy, where one vibration gives far too little, and other routes usually take over. An attractive centre often captures much faster through its hydrogen-like states.", "direct_multiphonon_cross_section_at_300_K_cm²": {"HSE06": "under 1e-24", "DD-r²SCAN": "under 1e-24", "HISS": "under 1e-24", "r²SCAN": "under 1e-24"}, "in_HSE06": {"coupling_eV_per_u½Å": 0.018, "coupling_taken_at": "Zn_Al–Cu_i(-1)", "Sommerfeld_factor_at_300_K": 31.0}}, "agreement_between_methods": {"the_level_lies": {"in the gap's upper half": "HSE06, DD-r²SCAN, HISS and r²SCAN"}, "the_lower_barrier_on_the_curves_is": {"the electron's": "HSE06, DD-r²SCAN, HISS and r²SCAN"}, "the_electron's_capture_is": {"not inverted": "HSE06, DD-r²SCAN, HISS and r²SCAN"}, "the_hole's_capture_is": {"inverted": "HSE06, DD-r²SCAN, HISS and r²SCAN"}, "range_of_λ_among_the_hybrids_as_percent_of_its_mean": 13}, "atoms_in_HSE06": {"orbital_that_takes_the_carrier": "By Löwdin's projections at x = 0.5 and one k-point, which can make like atoms differ, it has 33% on Al1 (mostly p), 20% on Zn1 (mostly s), 7% on O8 (mostly p), 7% on O7 (mostly p) and 7% on O9 (mostly p), and 2% on the half of the atoms that is furthest from the defect.", "bonds_and_near_distances_that_change_most_Å_from_-1_to_-2": ["O8–Zn1 1.937 → 2.093", "O7–Zn1 1.937 → 2.093", "O9–Zn1 1.937 → 2.093", "Al1–Zn1 2.357 → 2.214", "O8–Al3 1.853 → 1.805", "Al2–O7 1.853 → 1.805"], "columns": "atom | place at x = 0, in Å from the defect's middle | move to x = 1, in Å | moments at x = 0 and 1, in μB | Bader charges likewise", "nearest_atoms": ["Al1 | 0.00 0.00 0.29 | 0.00 0.00 -0.19 | 0.25 0.00 | 2.38 2.35", "Zn1 | 0.00 0.00 -2.07 | 0.00 0.00 -0.05 | 0.28 0.00 | 0.78 0.20", "Cu1 | 0.00 0.00 2.71 | 0.00 0.00 -0.08 | 0.00 0.00 | 0.61 0.64", "O1 | 0.89 1.46 0.47 | 0.02 -0.03 0.05 | 0.05 0.00 | -1.73 -1.74", "O2 | 0.82 -1.50 0.47 | -0.03 0.00 0.05 | 0.05 0.00 | -1.73 -1.74", "O3 | -1.71 0.04 0.47 | 0.01 0.03 0.05 | 0.05 0.00 | -1.73 -1.74", "O4 | -1.07 -1.57 2.61 | -0.01 0.00 0.02 | 0.00 0.00 | -1.64 -1.64", "O5 | 1.90 -0.14 2.61 | 0.01 -0.01 0.02 | 0.00 0.00 | -1.64 -1.64", "O6 | -0.83 1.71 2.61 | 0.00 0.01 0.02 | 0.00 0.00 | -1.64 -1.64", "O7 | -1.07 1.60 -1.85 | -0.08 0.13 0.00 | 0.07 0.00 | -1.64 -1.70", "O8 | -0.85 -1.73 -1.85 | -0.07 -0.14 0.00 | 0.07 0.00 | -1.64 -1.70", "O9 | 1.92 0.13 -1.85 | 0.15 0.01 0.00 | 0.07 0.00 | -1.64 -1.70", "Al2 | -2.41 1.44 -3.12 | -0.01 0.02 0.01 | 0.00 0.00 | 2.58 2.58", "Al3 | -0.04 -2.81 -3.12 | -0.01 -0.02 0.01 | 0.00 0.00 | 2.58 2.58"]}, "curves_in_HSE06": {"columns": "x | Q in u½Å | the cell's energy in eV above its own minimum, of Zn_Al–Cu_i(-1) | of Zn_Al–Cu_i(-2). Brackets mark a point that the curve leaves out, as one charge's electrons are changing their state there or before it, and a dash one that wasn't obtained.", "points": ["-1.50 | -2.83 | 2.521 | –", "-1.07 | -2.03 | 1.379 | (2.911)", "-0.71 | -1.33 | 0.604 | (2.190)", "-0.35 | -0.65 | 0.144 | (1.547)", "0.00 | 0.00 | 0.000 | 0.954", "0.25 | 0.47 | 0.073 | 0.571", "0.50 | 0.94 | 0.288 | 0.265", "0.75 | 1.41 | 0.643 | 0.068", "1.00 | 1.89 | 1.134 | 0.000", "1.36 | 2.57 | 2.078 | 0.148", "1.72 | 3.25 | 3.305 | 0.606", "2.10 | 3.95 | 4.842 | 1.403", "2.49 | 4.69 | (6.514) | 2.601"]}, "host_crystal": {"primitive_cell_Å": ["-4.7596 0.0000 0.0000", "2.3798 -4.1219 0.0000", "-2.3798 1.3740 4.3321"], "supercell_matrix": [[-2, -3, -1], [0, 2, -1], [3, 0, -1]], "nearest_image_Å": 12.7, "means_over_directions_in_r²SCAN": {"optical_permittivity": 3.1, "static_permittivity": 10.1, "mean_longitudinal_optical_phonon_meV": 108}, "masses_of_one_band_and_valley_in_HSE06": {"electron": {"density_of_states": 0.38, "harmonic_mean": 0.38}, "hole": {"density_of_states": 2.1, "harmonic_mean": 0.9}}}, "notes_on_the_results": {"notes_with_values_in_HSE06_unless_they_name_another_method": ["In Zn_Al–Cu_i(-1), Zn has left its site.", "In Zn_Al–Cu_i(-1) the parts have moved apart.", "In Zn_Al–Cu_i(-2), Zn has left its site.", "In Zn_Al–Cu_i(-2) the parts have moved apart."]}, "run_times": ["HSE06 relaxation and search for lower electronic states in our DFT code, 3 runs (191 atoms): 23 to 31 s each on one H100.", "HSE06 in our DFT code: both charges' relaxations, the points of both curves, and the searches for lower electronic states (191 atoms): 159 s on one H100.", "HSE06 relaxation of the perfect supercell, and band edges in the primitive cell, in our DFT code (190 atoms): 22 s on one H200.", "HSE06 electron–phonon couplings with the band edges in our DFT code (191 atoms): 120 s on one H100.", "DD-r²SCAN in our DFT code: both charges' relaxations, the points of both curves, and the searches for lower electronic states (191 atoms): 201 s on one H100.", "DD-r²SCAN relaxation of the perfect supercell, and band edges in the primitive cell, in our DFT code (190 atoms): 14 s on one H200.", "HISS in our DFT code: both charges' relaxations, the points of both curves, and the searches for lower electronic states (191 atoms): 240 s on one H100.", "HISS relaxation of the perfect supercell, and band edges in the primitive cell, in our DFT code (190 atoms): 28 s on one H200.", "r²SCAN in our DFT code: both charges' relaxations, the points of both curves, and the searches for lower electronic states (191 atoms): 913 s on 32 vCPUs (AMD EPYC 9755).", "r²SCAN relaxation of the perfect supercell, and band edges in the primitive cell, in our DFT code (190 atoms): 12 s on 32 vCPUs (AMD EPYC)."]}